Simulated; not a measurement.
{"formula": "Rb2NaUTe4", "space_group": "P2/m", "property": "relaxed structure and formation energy", "method": {"name": "r²SCAN+rVV10", "program": "dft", "known_error": "On compounds of Pa to Cm in our tests, with or without rVV10, it missed over 50 measured formation enthalpies by 0.07 to 0.08 eV per atom and 147 volumes by 2.2% on average. Its competing phases and elements may have used any of our builds. Put on one zero, their energies agreed within 0.13 meV per atom in nine of ten, but about one magnetic run in fifty ended in another state."}, "notes": ["A learned potential took the relaxation's first steps, and DFT finished it. No distortion of lower symmetry was looked for, except any that an order of spins or orbitals brings, so the crystal may be unstable against one.", "The values with spin–orbit coupling rest on a further run, with no atom moved and the spins started along c. All the others leave it out. With Pa to Cm we haven't tested the coupling's effect on the formation energy against measurement, and it can differ much between functionals and between programs.", "In our tests the cohesive energies of Th to Cm missed by up to 1 eV per atom.", "A label such as Rb1 counts that element's sites, in the structure's order.", "The formation energy is relative to bcc Rb, bcc Na, α-U and trigonal Te.", "Our list of phases has no other structure of this formula, so none was compared.", "A partly filled 5f shell has several states in r²SCAN, and a calculation can end in one that is up to 0.1 eV per atom above the lowest, with another gap and another ranking of the magnetic orders.", "The moments on uranium are the spins alone, without the orbital moment, which opposes the spin and is usually as large or larger. The real moments on uranium, and their order, may be quite different, or they may vanish.", "Uranium has no stable isotope, so this crystal is radioactive.", "Its gap is called direct or indirect in the zone of the magnetic cell, which is twice as large as the crystal's primitive cell and folds its bands.", "r²SCAN+rVV10 can choose the wrong magnetic order, or give one to a crystal that really has none."], "caution": "Some of these results are doubtful; see the notes after them.", "values": {"formation_energy_eV_per_atom": -1.088, "energy_above_hull_meV_per_atom": 57, "cohesive_energy_eV_per_atom": 3.44, "band_gap_eV": 0.44, "gap_is_direct": false, "least_direct_gap_eV": 0.57, "density_g_per_cm3": 5.18, "volume_Å3_per_atom": 37.73, "magnetic_order": "antiferromagnetic", "kind_of_order_is_decided_in_this_method": true, "net_moment_μB_per_formula_unit": 0.0, "formation_energy_with_spin_orbit_eV_per_atom": -1.102, "band_gap_with_spin_orbit_eV": 0.37, "dimensions_of_bonding": 3, "is_polar": false, "nearest_neighbours_Å": {"U–Te": 2.93, "Na–Te": 3.2, "Rb–Te": 3.54}, "neighbours": {"Rb1": "6 Te (4 at 3.71 and 2 at 3.77 Å) [RbTe₆ octahedron, angles 77 to 103°]", "Rb2": "6 Te (2 at 3.54 and 4 at 3.57 Å) [RbTe₆ octahedron, angles 74 to 106°]", "Na": "6 Te (2 at 3.20 and 4 at 3.23 Å) [NaTe₆ octahedron, angles 82 to 98°]", "U": "6 Te (2 at 2.93 and 4 at 3.07 Å) [UTe₆ octahedron, angles 83 to 97°]", "Te1": "1 U at 2.93 Å, 2 Na at 3.23 Å and 3 Rb (2 at 3.57 and 1 at 3.77 Å)", "Te2": "2 U at 3.07 Å, 1 Na at 3.20 Å and 3 Rb (1 at 3.54 and 2 at 3.71 Å)"}, "lowest_mixture_of_other_formulas": [{"formula": "Rb3NaU2Te6", "space_group": "C2/m", "share_of_atoms": 0.75, "formation_energy_eV_per_atom": -1.208, "structure_is_from": "Alexandria"}, {"formula": "Rb2Te3", "space_group": "Pnma", "share_of_atoms": 0.156, "formation_energy_eV_per_atom": -0.872, "structure_is_from": "the Materials Project"}, {"formula": "Na2Te", "space_group": "Fm-3m", "share_of_atoms": 0.094, "formation_energy_eV_per_atom": -1.104, "structure_is_from": "the Materials Project"}], "energy_above_that_mixture_meV_per_atom": 57}, "structure": {"cell": {"a": 7.895, "b": 4.606, "c": 8.696, "beta": 107.33}, "sites": [["Rb", "1a", 0, 0, 0], ["Rb", "1e", 0.5, 0.5, 0], ["Na", "1f", 0, 0.5, 0.5], ["U", "1g", 0.5, 0, 0.5], ["Te", "2m", 0.2597, 0, 0.6998], ["Te", "2n", 0.2835, 0.5, 0.3031]], "relaxed_in": "r²SCAN+rVV10", "before_relaxation": {"source": "a calculated one from the Alexandria database", "space_group": "P2/m", "cell": {"a": 8.086, "b": 4.633, "c": 8.791, "beta": 107.37}, "sites": [["Rb", "1a", 0, 0, 0], ["Rb", "1e", 0.5, 0.5, 0], ["Na", "1f", 0, 0.5, 0.5], ["U", "1g", 0.5, 0, 0.5], ["Te", "2m", 0.2636, 0, 0.6962], ["Te", "2n", 0.2895, 0.5, 0.3057]]}}, "notes_on_the_results": {"notes": ["The hull is built from a list of measured and predicted phases of these elements, in the same method. Most of those were relaxed by a learned potential and then loosely by DFT, which in a few left the potential's cell as it was. Where a further search of such a phase's structure and magnetic order ended lower and lowers the hull, that result counts.", "Through its 6 Te, Na shares edges with 2 Na and 4 U. Through its 6 Te, U shares edges with 4 Na and 2 U. That count leaves out Rb.", "Spin–orbit coupling changes the gap by at most a third, and on average narrows the direct gaps by under a third of the least one, so the bands are taken not to be inverted by it.", "In r²SCAN+rVV10, a gap as narrow as this crystal's is often half the real one, or less."]}, "run_times": {"relaxation_and_ground_state": ["The learned potential PET-OMat, first guess at the structure, which DFT may not use (8 atoms): 7 s on 4 vCPUs (AMD EPYC).", "r²SCAN+rVV10 single point, 7 runs (8 atoms): from 8 s (36 k-points, light settings) to 20 s (32 k-points, spin-polarised) on 4 vCPUs, summing to 84 s.", "r²SCAN+rVV10 single point, 8 runs (spin-polarised): from 7 s (16 atoms, 24 k-points, light settings) to 19 s (8 atoms, 128 k-points) on 16 vCPUs, summing to 74 s.", "r²SCAN+rVV10 relaxation, 4 runs (spin-polarised): from 48 s (8 atoms, 140 k-points, 2 steps) to 2.7 min (16 atoms, 64 k-points, 4 steps) on 16 vCPUs (Intel Xeon), summing to 6.8 min.", "r²SCAN+rVV10 single point with band energies, 4 runs (16 atoms, spin-polarised): from 15 s (24 k-points, bands at 13 k-points) to 73 s (64 k-points, bands at 85 k-points) on 16 vCPUs (Intel Xeon), summing to 3.1 min.", "r²SCAN+rVV10+SOC single point with band energies, 2 runs (16 atoms, 24 k-points): 70 s (with a search for the band edges over many further k-points) and 73 s (bands at 13 k-points) on 16 vCPUs (Intel Xeon).", "Together these used 3.7 vCPU-hours."]}}